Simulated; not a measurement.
{"formula": "Ba2SrMg3", "space_group": "P4/mmm", "property": "plasma frequency and Fermi velocity", "method": {"name": "r²SCAN", "program": "The DFT code and BoltzTraP2 26.3.1", "known_error": "In our tests on 28 metals, its plasma frequencies missed the measured ones by 13% in the median and were mostly too high, most of all in the magnets Fe and FeSn, at 1.7 and 2.6 times the measured."}, "notes": ["BoltzTraP2 interpolated the bands from 528 irreducible k-points. The sums over the Fermi surface are at 300 K, without spin–orbit coupling. The plasma frequency is Drude's, unscreened. All electrons are taken to have one mean free path λ, which isn't calculated. Correlations that make electrons heavier are left out."], "structure": {"cell": {"a": 4.313, "c": 12.978}, "sites": [["Ba", "2g", 0, 0, 0.3273], ["Sr", "1a", 0, 0, 0], ["Mg", "1d", 0.5, 0.5, 0.5], ["Mg", "2h", 0.5, 0.5, 0.152]], "relaxed_in": "r²SCAN", "starting_structure": "a calculated one from the Alexandria database"}, "values": {"plasma_frequency_eV": 3.69, "rms_fermi_velocity_1e5_m_per_s": 5.32, "resistivity_times_mean_free_path_1e-16_ohm_m2": 20.1, "lowest_plasma_frequency_eV": 3.36, "highest_plasma_frequency_eV": 3.84, "resistivity_times_mean_free_path_along_best_axis_1e-16_ohm_m2": 18.1, "resistivity_times_mean_free_path_along_worst_axis_1e-16_ohm_m2": 25.9}, "ground_state": {"method": "r²SCAN", "program": "dft", "energy_above_hull_meV_per_atom": 34, "magnetic_order": "none"}, "notes_on_the_results": {"notes": ["The plasma frequency is 3.84 eV in the ab plane and 3.36 along c, with a root mean square of 3.69. On their own k-mesh, these sums have 0.74 states per eV and atom at the Fermi level.", "The resistivity times λ is 18.1 × 10⁻¹⁶ Ω m² in the ab plane and 25.9 along c, with a harmonic mean of 20.1."]}, "run_times": {"this_property": ["r²SCAN single point with band energies, 2 runs (6 atoms, 243 k-points): 15 s (bands at 98 k-points) and 20 s (bands at 45 k-points) on 4 vCPUs (AMD EPYC).", "r²SCAN single point with band energies, 5 runs (6 atoms, 243 k-points): from 7 s (bands at 216 k-points) to 11 s (bands at 528 k-points) on 16 vCPUs (AMD EPYC), summing to 45 s.", "BoltzTraP2, band interpolation and Boltzmann transport, 4 runs (6 atoms): from 5 s (6 bands, 45 irreducible k-points) to 6 s (7 bands, 98 irreducible k-points) on 4 vCPUs (AMD EPYC), summing to 21 s.", "Together these used 16 vCPU-minutes."]}}